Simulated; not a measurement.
{"formula": "CaIn2S4", "space_group": "Cccm", "property": "lattice thermal conductivity", "of": {"temperature_K": 600}, "method": {"name": "the phonons' Boltzmann equation with three-phonon, four-phonon and isotope scattering, and wave-like tunnelling between branches, on forces from r²SCAN", "program": "The DFT code, phono3py 4.13 and FourPhonon 1.3, with our own scripts for the force constants", "known_error": "In our tests near 300 K, some in PBEsol, crystals that were too anharmonic for this method or had imaginary modes came out at 0.3 to 4 times the measured value."}, "notes": ["The crystal is taken as perfectly ordered, and any mixing of its elements on one kind of site, as in a solid solution, would usually lower the conductivity, and greatly if their masses differ widely.", "An element's sites are numbered in the order in which the structure lists them.", "Wavevectors q are in the reciprocal axes of the conventional cell.", "The remaining notes are on the crystal's structure and ground state.", "The gap in r²SCAN is typically 20 to 30% too narrow, by our tests."], "caution": "Some of these results are doubtful; see the notes after them.", "values": {"conductivity_W_per_m_K": null}, "structure": {"cell": {"a": 6.544, "b": 10.208, "c": 10.259}, "sites": [["Ca", "4a", 0, 0, 0.25], ["In", "8l", 0.0036, 0.2813, 0], ["S", "8k", 0.25, 0.25, 0.1818], ["S", "8l", 0.2117, 0.9292, 0]], "relaxed_in": "r²SCAN", "starting_structure": "a calculated one from the Open Quantum Materials Database"}, "ground_state": {"method": "r²SCAN", "program": "dft", "energy_above_hull_meV_per_atom": 41, "magnetic_order": "none"}, "notes_on_the_results": {"notes": ["The conductivity isn't settled, since at 600 K the calculated widths of its phonons are on average 8.3% of their frequencies, and we trust this perturbation theory only up to 8%. The fitted force constants give no imaginary phonon.", "The solution itself came to 0.82 W/(m K), as a mean over directions. That and the figures below may be far off, and count as no values. In our tests, crystals that were too anharmonic mostly came out at 0.4 to 0.9 times their measured conductivities, but CuI at 4 times. The force constants were fitted to the forces in 100 randomly displaced supercells, with Born charges found by perturbation theory with r²SCAN.", "By direction, the solution came to 1.25 W/(m K) along a, 0.57 along b and 0.63 along c.", "The heat capacity is 1.66 MJ/(m³ K). In displacements as large as classical thermal motion's, the cubic forces are 26% of the harmonic ones. The strongest bonds set that figure, which says little of a loosely held atom. Over all the modes, most of which carry little heat, the phonons' widths are on average 8.3% of their frequencies. Four-phonon collisions make 19% of the scattering of those that carry the heat.", "Half of the heat is carried by phonons below 47 cm⁻¹, and nine tenths below 154, in a spectrum that reaches 375. Half is carried by free paths of over 5.2 nm, in modes that hold 1.3% of the heat capacity. Half is carried by phonons that are faster than 2.0 km/s, and half by those that live longer than 2.4 ps. These medians follow whichever modes still carry the heat, so more scattering can raise them. Those figures are of the mean over directions. In the worst one, half of the heat is carried by modes that hold 0.92% of the heat capacity, and the carriers' velocities have a median component that way of 1.2 km/s, and their lifetimes a median of 2.3 ps. In the best, those are 0.88%, 2.0 km/s and 2.2 ps.", "By frequency, in steps of 50 cm⁻¹ from zero, the shares of the heat are 53, 30, 6, 4, 1 and 2%, with 3% above 300. By branch, counted from the lowest at each wavevector, the first 6 carry 11, 22, 21, 4, 4 and 4%, and the other 36 together 33%.", "These are the 8 modes with the largest shares of the heat on this mesh of 450 wavevectors, each with its number of equivalent wavevectors, its frequency, speed and lifetime, and their joint share: branch 3 at q = (1/9, 0, 0), ×2, 33 cm⁻¹, 5.5 km/s, 12 ps, 5.6%; branch 3 at q = (0, 0, 1/5), ×2, 27 cm⁻¹, 3.9 km/s, 14 ps, 3.7%; branch 2 at q = (1/9, 0, 1/5), ×4, 25 cm⁻¹, 2.8 km/s, 15 ps, 3.4%; branch 3 at q = (1/9, 0, 1/5), ×4, 37 cm⁻¹, 4.0 km/s, 4.5 ps, 2.0%; branch 3 at q = (1/9, 1/5, 0), ×4, 35 cm⁻¹, 4.3 km/s, 3.6 ps, 1.9%; branch 2 at q = (1/9, 1/5, 1/5), ×8, 29 cm⁻¹, 2.6 km/s, 5.5 ps, 1.9%; branch 2 at q = (1/9, 1/5, 0), ×4, 24 cm⁻¹, 2.7 km/s, 8.1 ps, 1.8%; branch 3 at q = (0, 1/5, 0), ×2, 25 cm⁻¹, 3.5 km/s, 7.1 ps, 1.6%. The modes nearest Γ also stand for the longer waves that the mesh misses, so their shares, and those of the lowest frequencies, depend on the mesh. The four-phonon rates are sampled at random, so the lifetime and share of a mode that is scattered mostly that way can be far off.", "It would be 19% higher without four-phonon scattering, the same with one isotope of each element, and the same by relaxation times, which treat every collision as resisting the flow. Tunnelling between modes gives 28% of it, or 0.23 W/(m K), which is left out of the shares of the heat above. Our own correction for the longest sound waves, which phono3py's mesh samples poorly, gives 9% of the conductivity. In grains of 100 nm, whose walls scatter every phonon, it is 0.75 W/(m K), or 91% as much. That includes 0.23 W/(m K) of tunnelling, which was calculated again with the walls' scattering added to the modes' widths. Of the heat in those grains, tunnelling aside, half is carried below 52 cm⁻¹ and nine tenths below 160, and the lowest three branches carry 49%. With tunnelling, the conductivity within such a grain is 1.14 W/(m K) along a, 0.54 along b and 0.56 along c. Tunnelling isn't calculated again for the mean values without four-phonon scattering and with one isotope of each element, but is held at 0.23 W/(m K).", "By the fitted force constants, the lowest optical mode at Γ is 48 cm⁻¹, moving the atoms mostly along b, with 66% of its kinetic energy on In and 29% on S (16% on S2 and 13% on S1); and the lowest mode of the waves that double the cell, at q = (0, 0, 1/2), is 28 cm⁻¹, moving the atoms mostly along b, with 62% of its kinetic energy on In and 32% on S (16% on S1 and 16% on S2). Under 40 cm⁻¹ the fit can be off by tens of cm⁻¹, and can hide a weak instability. A mode can be low because its atoms are heavy, so these shares needn't show which atom is held most loosely.", "At 600 K its phonons are strongly damped. Heat then also shifts their frequencies, which is left out, and can change the value by a third or more.", "A separate calculation of its harmonic spectrum, by frozen waves, found no imaginary mode at its own wavevectors."]}, "run_times": {"this_property": ["Drawing of randomly displaced supercells: 1 s on 4 vCPUs (AMD EPYC).", "r²SCAN single point, 100 runs: from 7 s (56 atoms, 6 k-points) to 25 s (70 atoms, 12 k-points) on 16 vCPUs (AMD EPYC), summing to 20 min.", "r²SCAN single point, 4 runs (42 atoms, 6 k-points): 18 to 28 s each on 4 vCPUs (AMD EPYC), summing to 91 s.", "r²SCAN DFPT permittivity and Born charges with their ground state (14 atoms, 48 k-points, further k-points of its own for the field's response): 19 s on 16 vCPUs (AMD EPYC).", "phono3py and FourPhonon, phonon Boltzmann transport with three-phonon scattering and randomly sampled four-phonon processes, after a fit of force constants to given forces (14 atoms, 450 three-phonon q-points): 4.2 min on 16 vCPUs (AMD EPYC).", "Together these used 6.6 vCPU-hours."]}}